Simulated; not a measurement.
{"formula": "V3Ru4Ga", "space_group": "Pmmm", "property": "plasma frequency and Fermi velocity", "method": {"name": "r²SCAN", "program": "The DFT code and BoltzTraP2 26.3.1", "known_error": "In our tests on 28 metals, its plasma frequencies missed the measured ones by 13% in the median and were mostly too high, most of all in the magnets Fe and FeSn, at 1.7 and 2.6 times the measured."}, "notes": ["BoltzTraP2 interpolated the bands from 5760 irreducible k-points. The sums over the Fermi surface are at 300 K, without spin–orbit coupling. The plasma frequency is Drude's, unscreened. All electrons are taken to have one mean free path λ, which isn't calculated. Correlations that make electrons heavier are left out.", "These are the figures of the magnetic order that is given, and can change much with that order.", "The remaining notes are on the crystal's structure and ground state.", "r²SCAN can give a metal moments that are too large, or that the real one lacks, and can choose the wrong order."], "structure": {"cell": {"a": 3, "b": 4.212, "c": 8.469}, "sites": [["V", "1a", 0, 0, 0], ["V", "2r", 0, 0.5, 0.252], ["Ru", "1f", 0.5, 0.5, 0], ["Ru", "1h", 0.5, 0.5, 0.5], ["Ru", "2s", 0.5, 0, 0.2455], ["Ga", "1c", 0, 0, 0.5]], "relaxed_in": "r²SCAN", "starting_structure": "a calculated one from the Alexandria database"}, "values": {"plasma_frequency_eV": 3.95, "rms_fermi_velocity_1e5_m_per_s": 3.06, "resistivity_times_mean_free_path_1e-16_ohm_m2": 11.0, "lowest_plasma_frequency_eV": 2.31, "highest_plasma_frequency_eV": 4.64, "resistivity_times_mean_free_path_along_best_axis_1e-16_ohm_m2": 8.18, "resistivity_times_mean_free_path_along_worst_axis_1e-16_ohm_m2": 28.9, "spin_polarisation_of_current_percent": 35}, "ground_state": {"method": "r²SCAN", "program": "dft", "energy_above_hull_meV_per_atom": 42, "magnetic_order": "ferromagnetic"}, "notes_on_the_results": {"notes": ["The plasma frequency is 4.64 eV along a, 4.48 along b and 2.31 along c, with a root mean square of 3.95.", "The resistivity times λ is 8.18 × 10⁻¹⁶ Ω m² along a, 8.55 along b and 28.9 along c, with a harmonic mean of 11.0.", "The mean plasma frequency is 3.25 eV for the majority spin and 2.25 eV for the minority spin, which add in squares. In these sums the two spins have 0.73 and 0.13 states per eV and atom, with root-mean-square velocities of 2.72 and 4.50 × 10⁵ m/s. With one relaxation time, the current's spin polarisation is 35%, in favour of the majority spin."]}, "run_times": {"this_property": ["r²SCAN single point with band energies, 22 runs (8 atoms, 768 k-points, spin-polarised): from 17 s (bands at 130 k-points) to 27 s (bands at 320 k-points) on 16 vCPUs (AMD EPYC), summing to 8.3 min.", "BoltzTraP2, band interpolation and Boltzmann transport, 4 runs (8 atoms, 25 bands): from 8 s (130 irreducible k-points) to 30 s (2,112 irreducible k-points) on 4 vCPUs (Intel Xeon), summing to 58 s.", "BoltzTraP2, band interpolation and Boltzmann transport (8 atoms, 25 bands, 5,760 irreducible k-points): 2.0 min on 32 vCPUs (AMD EPYC).", "Together these used 3.4 vCPU-hours."]}}